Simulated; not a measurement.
{"title": "AsH₂C(CH₃)₃(g) → AsHC(CH₃)₃* + H*, at the two atoms of one dimer (bare Ga and bare P) on GaP(001)-2×4 with mixed dimers", "sort": "dissociative adsorption", "process": "epitaxy on GaP from the vapour, or its doping, pretreatment or contamination", "equation": "AsH₂C(CH₃)₃(g) → AsHC(CH₃)₃* + H*", "surface": "GaP(001)-2×4 with mixed dimers: one Ga–P dimer on a whole layer of paired Ga atoms. It is clean. The site is the two atoms of one dimer (Ga and P), which are bare. In the equation, * marks a group on the surface.", "molecules": ["tert-butylarsine"], "series": [{"series": "dissociative adsorption, as the crystal changes (reaction: AsH₂C(CH₃)₃(g) → AsHC(CH₃)₃* + H*; face: (001)-2×4 with mixed dimers; cover of the other sites: none; site: the two atoms of one dimer)", "what_changes": "the crystal", "here": "GaP, at the two atoms of one dimer (bare Ga and bare P)"}, {"series": "dissociative adsorption, as the reaction changes (crystal: GaP; face: (001)-2×4 with mixed dimers; cover of the other sites: none; at the two atoms of one dimer (bare Ga and bare P))", "what_changes": "the reaction", "here": "AsH₂C(CH₃)₃(g) → AsHC(CH₃)₃* + H*"}, {"series": "dissociative adsorption, as the face changes (reaction: AsH₂C(CH₃)₃(g) → AsHC(CH₃)₃* + H*; crystal: GaP; cover of the other sites: none)", "what_changes": "the face", "here": "(001)-2×4 with mixed dimers, at the two atoms of one dimer (bare Ga and bare P)"}], "method": {"slab": "The slab has 7 atomic layers, and was built at the bulk's r²SCAN+rVV10 lattice constants. Its lowest two layers are held, as is the underside's ending of H on three dangling bonds in four. The top's reconstruction and cover were chosen, and weren't tested against others. For this record DFT relaxed all but the 56 held atoms of the slab's 124 (Ga₅₀P₅₀H₂₄), in a periodic cell of 15.38 by 15.38 Å at 90° (2.36 nm²) that is 27.5 Å high. Any DFT that went into making the slab beforehand, as for its lattice constants, was done in our DFT code, another plane-wave PAW code.", "dft": "Plane-wave PAW DFT in VASP 6.6.1, with a cutoff of 500 eV, the single k-point (0.25, 0.25), Gaussian smearing of 0.02 eV and a dipole correction. Each gas is one molecule in a box, at the same cutoff. The PAW datasets are VASP's As_d, C_GW_new, Ga_d, H_GW and P_h, whose projectors are applied in real space on slabs. Structures were converged on r²SCAN+rVV10's own forces, to 0.03 eV/Å unless a doubt says otherwise, by our optimiser, in which a learned potential only chooses the next point. Each energy is then a single point from a fresh start, with its total moment held at a whole number. Where a closed shell on a slab had orbitals that polarise easily, or a narrow gap, a start with opposed moments was tried too, and a triplet if that won, if the gap was narrow or, in r²SCAN+rVV10, if one atom had filled and empty levels close together. A molecule with a small gap was tried at other total moments. Other methods began from r²SCAN+rVV10's moments, and on a slab kept an open shell's total. The lowest state is given, and that search can miss a lower one. The values in HSE06-D3(BJ), rev-vdW-DF2 and RPBE are such single points on r²SCAN+rVV10's structures, and not those methods' own minima or saddles. RPBE has no dispersion term, so can put a state that dispersion binds, as it does a large adsorbed molecule, far too high. Short launches in RPBE start each run, seed its spins, and print the charges of r²SCAN+rVV10's orbitals, which they then hold still. Their energies and forces, of which VASP can warn, aren't used.", "search": "Paths were searched with the potential PET-MAD (PET-MAD-S 1.6, learned from r²SCAN without spin), with D3(BJ) added. From 2 choices of reacting atoms it relaxed 112 poses with the bonds half made, tried to climb from 16 of them to saddles, and drove the bonds from 10 other starts, and found 18 paths, repeats included. The choices were of these sorts: AsHC(CH₃)₃ goes to the Ga atom and H to the P atom; AsHC(CH₃)₃ goes to the P atom and H to the Ga atom. 3 of the lowest paths were then tried in DFT. The record gives one that runs downhill from the gas if there is one, and otherwise the lowest, preferring those without side reactions. Each saddle has a negative curvature in DFT, and was followed down on both sides. A lower path, or another reaction altogether, may exist. Any barrier between the gas and the path's start wasn't searched for in DFT.", "zero_point_terms": "They are harmonic, from the vibrations of 10 atoms at and around the reacting bonds, with all the others held. Each is for r²SCAN+rVV10's own states, and needn't suit a method whose value is between others. None is given for a value whose free molecule isn't wholly among those atoms. DFT's are from central differences of 0.03 Å, which soften the turning of an X–H, so that a free H₂'s or HF's reads up to about 200i cm⁻¹. "}, "known_errors": ["This sort of step missed our check against measurements. Against 3 measured activation energies of hydrides' and HCl's sticking on Si(001) and Ge(001), with zero-point terms added and the lowest of our mechanisms for each, r²SCAN+rVV10 was off by 0.33 eV on average (98% of their mean size), and too low in each. On the same structures the error was 0.26 eV (77%) in HSE06-D3(BJ), 0.21 eV (62%) in rev-vdW-DF2, 0.19 eV (57%) in RPBE. An apparent activation energy of sticking is only a rough measure of the saddle's energy from the gas. These checks, and any counts of repeated searches, are from calculations in our DFT code, another code. On our DFT code's structures for 81 cases, VASP's barriers and energies differed from that code's by a mean 0.016 eV in r²SCAN+rVV10 (1.4% of their mean size), by 0.009 eV or less in HSE06-D3(BJ) and RPBE (under 1%), and by 0.031 eV in rev-vdW-DF2 (3%). In the 38 quickest of 64 cases that were repeated whole, r²SCAN+rVV10's values differed by a median 0.013 eV (1%). But three of those searches ended with another path or site, and had values up to fourfold, or 1.5 eV, apart.", "In 94 random steps of this kind, a second search with two to four times the tries found a path more than 0.1 eV lower, or one with no barrier, in 6, where barriers averaged 1.0 eV. Six slower ones hadn't ended, and neither search can find a mechanism that wasn't among its routes.", "In our DFT code, a finer k-mesh moved barriers and reaction energies by under 0.01 eV on average (under 1%), and by 0.17 eV at most.", "Energies are electronic ones, extrapolated to no smearing, with no zero-point, thermal or entropy terms and no spin–orbit coupling. They hold for this slab and coverage, and the slab's size wasn't varied for this case."], "reacting_bonds": {"site_and_mechanism": "AsHC(CH₃)₃ goes to the Ga atom and H to the P atom", "bonds_to_form": ["As125–Ga2", "H139–P3"], "bonds_to_break": ["As125–H139"]}, "outcome": "One saddle was found on the path.", "values": [{"quantity": "barrier", "definition": "The energy of the saddle less that of the path's start.", "eV": {"r²SCAN+rVV10": 0.87, "HSE06-D3(BJ)": 0.94, "rev-vdW-DF2": 0.83, "RPBE": 0.76}, "agreement": "The slab's 3 methods with dispersion span 0.11 eV, or 13% of r²SCAN+rVV10's value.", "zero_point_term_to_add_eV": {"r²SCAN+rVV10": -0.1}}, {"quantity": "saddle's energy from the gas", "definition": "The energy of the saddle less that of the reactants apart. It's negative where the saddle lies below the gas's level.", "eV": {"r²SCAN+rVV10": -0.04, "HSE06-D3(BJ)": -0.09, "rev-vdW-DF2": 0.08, "RPBE": 0.55}, "agreement": "The slab's 3 methods with dispersion disagree on the sign, and span 0.17 eV. RPBE, without dispersion, has the opposite sign to r²SCAN+rVV10."}, {"quantity": "reverse barrier", "definition": "The energy of the saddle less that of the path's end.", "eV": {"r²SCAN+rVV10": 1.12, "HSE06-D3(BJ)": 1.2, "rev-vdW-DF2": 1.1, "RPBE": 1.02}, "agreement": "The slab's 3 methods with dispersion span 0.10 eV, or 9% of r²SCAN+rVV10's value.", "zero_point_term_to_add_eV": {"r²SCAN+rVV10": -0.09}}, {"quantity": "adsorption energy", "definition": "The energy of the path's start less that of the reactants apart. It's negative where the gas binds, before it reacts. Only places near the reacting sites were searched.", "eV": {"r²SCAN+rVV10": -0.91, "HSE06-D3(BJ)": -1.03, "rev-vdW-DF2": -0.76, "RPBE": -0.21}, "agreement": "The slab's 3 methods with dispersion agree on the sign, and span 0.27 eV, or 30% of r²SCAN+rVV10's value. RPBE, without dispersion, has the same sign as r²SCAN+rVV10."}, {"quantity": "reaction energy", "definition": "The energy of the path's end less that of the reactants apart. It's negative where the step releases energy. The product is the minimum in which this path ends, and may not be the lowest.", "eV": {"r²SCAN+rVV10": -1.16, "HSE06-D3(BJ)": -1.28, "rev-vdW-DF2": -1.02, "RPBE": -0.46}, "agreement": "The slab's 3 methods with dispersion agree on the sign, and span 0.26 eV, or 22% of r²SCAN+rVV10's value. RPBE, without dispersion, has the same sign as r²SCAN+rVV10."}, {"quantity": "reaction energy to the lowest product found", "definition": "The same equation's energy, to the lowest product of a separate search over sites and conformers, which a learned potential proposed and DFT relaxed. No path to that product was calculated. This case's series take this value. Its route or site, before it relaxed: AsHC(CH₃)₃ goes to the Ga atom and H to the P atom. In it Ga2 is bonded to As125, Ga11, Ga10 and P3; P3 is bonded to H139, Ga14, Ga15 and Ga2; As125 is bonded to H140, C126 and Ga2; H139 is bonded to P3.", "eV": {"r²SCAN+rVV10": -1.27, "HSE06-D3(BJ)": -1.4, "rev-vdW-DF2": -1.12, "RPBE": -0.52}, "agreement": "The slab's 3 methods with dispersion agree on the sign, and span 0.28 eV, or 22% of r²SCAN+rVV10's value. RPBE, without dispersion, has the same sign as r²SCAN+rVV10."}], "rate_constants": {"about": "log₁₀ of rates in s⁻¹ over one saddle at one site, by harmonic transition-state theory. Each takes its method's energies, and r²SCAN+rVV10's quantum vibrations of the atoms that the zero-point terms cover, with those under 50 cm⁻¹ raised to that. The spread is that of the methods with dispersion. It isn't the whole error, since tunnelling, other paths, anharmonic motion and the other atoms' entropy are left out. None is given where a barrier is too low for the theory, or from a molecule that the method binds by under 3kT. They haven't been checked against measurements, and aren't rates of growth or etching.", "tables": [{"of": "From the path's start over the saddle. The molecule can desorb instead, so this doesn't rank gases by how readily they react.", "rates": [{"celsius": 400, "log10_per_second": {"r²SCAN+rVV10": 6.9, "HSE06-D3(BJ)": 6.4, "rev-vdW-DF2": 7.2, "RPBE": 7.7}, "spread_in_decades": 0.8}, {"celsius": 550, "log10_per_second": {"r²SCAN+rVV10": 8.0, "HSE06-D3(BJ)": 7.6, "rev-vdW-DF2": 8.2, "RPBE": null}, "spread_in_decades": 0.6}, {"celsius": 700, "log10_per_second": {"r²SCAN+rVV10": 8.8, "HSE06-D3(BJ)": 8.4, "rev-vdW-DF2": 9.0, "RPBE": null}, "spread_in_decades": 0.6}]}, {"of": "Backwards from the path's end over the saddle.", "rates": [{"celsius": 400, "log10_per_second": {"r²SCAN+rVV10": 5.0, "HSE06-D3(BJ)": 4.5, "rev-vdW-DF2": 5.2, "RPBE": 5.8}, "spread_in_decades": 0.7}, {"celsius": 550, "log10_per_second": {"r²SCAN+rVV10": 6.5, "HSE06-D3(BJ)": 6.0, "rev-vdW-DF2": 6.6, "RPBE": 7.1}, "spread_in_decades": 0.6}, {"celsius": 700, "log10_per_second": {"r²SCAN+rVV10": 7.5, "HSE06-D3(BJ)": 7.1, "rev-vdW-DF2": 7.6, "RPBE": 8.0}, "spread_in_decades": 0.5}]}]}, "notes": ["HSE06-D3(BJ)'s exact exchange is on VASP's coarser grid (PRECFOCK = Fast). "], "states": {"about": "All of these are r²SCAN+rVV10's, unless a key names another method. An atom's number is its place in the cell, and a bonded neighbour is any atom within about 1.3 times the sum of the covalent radii, which at a saddle can be a mere contact. Energies count from the surface before the step, with any arriving gas far away. An imaginary wavenumber is from DFT's curvature along a direction that the optimiser's model gave, so its size is roughly a lower limit. Stiff vibrations are the harmonic ones above 1300 cm⁻¹, of the atoms around the reacting bonds alone. A slab's gap and edges are those of the whole thin slab at its k-points, surface states and underside included, so they aren't the material's own. Those points omit Γ, so they can overstate even the slab's gap, and serve only to compare states. Where a molecule has no bound empty level, its LUMO is a state of its box. The dipole is the whole cell's, and is positive where its positive end is on top. Bader's charges are from VASP's smooth valence density, in basins that critic2 found, and in tests lay up to 0.23 e from those of our DFT code (about 6% of Si's, and 10% of H's). ", "in_order": [{"state": "the surface before the step", "is": "a minimum", "bonded_neighbours_Å": {"Ga2": "P3 2.37, Ga11 2.51, Ga10 2.51", "P3": "Ga2 2.37, Ga15 2.38, Ga14 2.39"}, "bader_charges_e": {"Ga2": 0.41, "P3": -0.76}, "gap_eV": {"r²SCAN+rVV10": 1.48, "HSE06-D3(BJ)": 1.94}, "band_edges_from_the_vacuum_eV": {"r²SCAN+rVV10": {"highest_filled": -4.89, "lowest_empty": -3.41}, "HSE06-D3(BJ)": {"highest_filled": -5.05, "lowest_empty": -3.12}}, "dipole_e_Å": -0.3}, {"state": "the arriving gas", "is": "a molecule of AsC₄H₁₁", "lengths_Å": {"As125–H139": 1.52}, "stiff_vibrations_per_cm": [2152, 2167], "bonded_neighbours_Å": {"As125": "H139 1.52, H140 1.52, C126 2.01", "H139": "As125 1.52"}, "bader_charges_e": {"As125": 0.71, "H139": -0.26}, "homo_lumo_gap_eV": {"r²SCAN+rVV10": 5.73, "HSE06-D3(BJ)": 5.98}}, {"state": "the path's start", "is": "a minimum", "energy_eV": -0.91, "lengths_Å": {"As125–Ga2": 2.56, "H139–P3": 3.69, "As125–H139": 1.51}, "stiff_vibrations_per_cm": [2194, 2221], "bonded_neighbours_Å": {"Ga2": "P3 2.41, Ga10 2.52, Ga11 2.52, As125 2.56", "P3": "Ga15 2.38, Ga14 2.38, Ga2 2.41", "As125": "H139 1.51, H140 1.51, C126 1.99, Ga2 2.56", "H139": "As125 1.51"}, "bader_charges_e": {"Ga2": 0.42, "P3": -0.78, "As125": 0.7, "H139": -0.22, "sum over the atoms from the gas": 0.15}, "gap_eV": {"r²SCAN+rVV10": 1.49, "HSE06-D3(BJ)": 1.94}, "dipole_e_Å": 0.49}, {"state": "the saddle", "is": "a saddle", "energy_eV": -0.04, "lengths_Å": {"As125–Ga2": 2.48, "H139–P3": 1.84, "As125–H139": 1.74}, "angles_deg": {"H139–As125–Ga2": 79, "As125–H139–P3": 124}, "imaginary_wavenumber_per_cm": 838, "stiff_vibrations_per_cm": [2184], "bonded_neighbours_Å": {"Ga2": "P3 2.47, As125 2.48, Ga10 2.49, Ga11 2.50", "P3": "H139 1.84, Ga15 2.39, Ga14 2.40, Ga2 2.47", "As125": "H140 1.51, H139 1.74, C126 2.02, Ga2 2.48", "H139": "As125 1.74, P3 1.84"}, "bader_charges_e": {"Ga2": 0.4, "P3": -0.72, "As125": 0.33, "H139": 0.02, "sum over the atoms from the gas": 0.02}, "gap_eV": {"r²SCAN+rVV10": 1.43, "HSE06-D3(BJ)": 1.88}, "dipole_e_Å": 0.22}, {"state": "the path's end", "is": "a minimum", "energy_eV": -1.16, "lengths_Å": {"As125–Ga2": 2.45, "H139–P3": 1.41, "As125–H139": 3.33}, "stiff_vibrations_per_cm": [2131, 2398], "bonded_neighbours_Å": {"Ga2": "As125 2.45, P3 2.51, Ga11 2.54, Ga10 2.55", "P3": "H139 1.41, Ga14 2.42, Ga15 2.42, Ga2 2.51", "As125": "H140 1.53, C126 2.02, Ga2 2.45", "H139": "P3 1.41"}, "bader_charges_e": {"Ga2": 0.41, "P3": -0.11, "As125": 0.25, "H139": -0.43, "sum over the atoms from the gas": -0.66}, "gap_eV": {"r²SCAN+rVV10": 1.46, "HSE06-D3(BJ)": 1.92}, "dipole_e_Å": -0.33}]}, "structures": {"about": "Positions in Å of the reacting groups and the atoms that hold them, with the vacuum along +z. The slab is periodic in its plane, so two bonded atoms may be printed a cell apart. The minima and saddles are r²SCAN+rVV10's.", "the path's start": "Ga2 7.75 6.73 14.94; P3 7.74 9.14 15.11; Ga10 5.68 5.84 13.82; Ga11 9.82 5.86 13.80; Ga14 5.94 9.54 13.61; Ga15 9.54 9.52 13.60; As125 7.98 6.38 17.46; C126 8.44 4.65 18.33; C127 8.83 4.89 19.78; H128 9.07 3.93 20.25; H129 9.71 5.53 19.87; H130 8.01 5.35 20.35; C131 7.21 3.76 18.23; H132 7.44 2.77 18.63; H133 6.37 4.17 18.80; H134 6.90 3.61 17.19; C135 9.61 4.07 17.54; H136 9.90 3.11 17.99; H137 9.34 3.87 16.50; H138 10.48 4.73 17.55; H139 9.05 7.29 18.03; H140 6.86 6.85 18.36", "the saddle": "Ga2 7.74 6.58 15.01; P3 7.76 9.05 15.00; Ga10 5.70 5.82 13.80; Ga11 9.80 5.84 13.80; Ga14 5.87 9.55 13.61; Ga15 9.64 9.52 13.60; As125 7.85 7.04 17.44; C126 8.75 5.81 18.76; C127 8.60 6.39 20.16; H128 9.09 5.73 20.88; H129 9.06 7.38 20.24; H130 7.55 6.47 20.45; C131 8.07 4.45 18.64; H132 8.55 3.75 19.33; H133 7.01 4.51 18.89; H134 8.16 4.04 17.63; C135 10.21 5.73 18.35; H136 10.74 5.04 19.02; H137 10.32 5.35 17.33; H138 10.71 6.70 18.41; H139 8.01 8.64 16.78; H140 6.44 7.06 17.99", "the path's end": "Ga2 7.77 6.53 15.30; P3 7.74 8.99 14.83; Ga10 5.78 5.83 13.87; Ga11 9.74 5.85 13.84; Ga14 5.77 9.56 13.55; Ga15 9.72 9.55 13.55; As125 7.94 6.83 17.73; C126 8.62 5.05 18.39; C127 8.49 5.07 19.91; H128 8.89 4.14 20.33; H129 9.04 5.90 20.36; H130 7.44 5.15 20.22; C131 7.85 3.89 17.80; H132 8.23 2.94 18.19; H133 6.78 3.94 18.05; H134 7.93 3.85 16.71; C135 10.09 4.97 18.00; H136 10.54 4.05 18.40; H137 10.22 4.95 16.91; H138 10.67 5.82 18.39; H139 7.77 9.70 16.06; H140 6.46 6.51 17.98"}, "run_times": ["relaxations with the learned potential PET-MAD and D3(BJ) (124 atoms): 49 s on 8 vCPUs (AMD EPYC).", "search for the step's paths with the learned potential PET-MAD and D3(BJ) (140 atoms): 3,144 s on 16 vCPUs (AMD EPYC).", "r²SCAN+rVV10 relaxation in VASP, with the learned potential PET-MAD choosing the steps, 7 runs (124 to 140 atoms): 1,291 to 5,596 s each on 32 vCPUs (AMD EPYC).", "r²SCAN+rVV10 single point in VASP, after a rough start in RPBE, 10 runs (124 to 140 atoms): 653 to 1,854 s each on 32 vCPUs (AMD EPYC, Intel Xeon).", "r²SCAN+rVV10 relaxation of a molecule in VASP, with the learned potential PET-MAD choosing the steps (16 atoms): 1,611 s on 8 vCPUs (AMD EPYC).", "r²SCAN+rVV10 single point of a molecule in VASP, after a rough start in RPBE (16 atoms): 206 s on 8 vCPUs (AMD EPYC).", "r²SCAN+rVV10 search for saddles and their ends in VASP, with the learned potential PET-MAD choosing the steps (140 atoms): 22,355 s on 32 vCPUs (Intel Xeon).", "rev-vdW-DF2 single point of a molecule in VASP, after a rough start in RPBE (16 atoms): 117 s on 8 vCPUs (Intel Xeon).", "RPBE single point of a molecule in VASP, after a rough start in RPBE (16 atoms): 42 s on 8 vCPUs (Intel Xeon).", "HSE06-D3(BJ) single point of a molecule in VASP, after a rough start in RPBE (16 atoms): 48 s on 8 vCPUs (Intel Xeon).", "rev-vdW-DF2 single point in VASP, after a rough start in RPBE, 5 runs (124 to 140 atoms): 640 to 1,098 s each on 16 vCPUs (AMD EPYC, Intel Xeon).", "RPBE single point in VASP, after a rough start in RPBE, 5 runs (124 to 140 atoms): 537 to 992 s each on 16 vCPUs (AMD EPYC, Intel Xeon).", "HSE06-D3(BJ) single point in VASP, after a rough start in RPBE, 5 runs (124 to 140 atoms): 2,718 to 9,060 s each on 32 vCPUs (AMD EPYC, Intel Xeon).", "r²SCAN+rVV10 force constants by finite differences in VASP, 4 runs (124 to 140 atoms): 11,598 to 35,174 s each on 32 vCPUs (AMD EPYC).", "r²SCAN+rVV10 force constants by finite differences in VASP (16 atoms): 2,206 s on 8 vCPUs (Intel Xeon).", "search for the lowest product with the learned potential PET-MAD and D3(BJ) (140 atoms): 446 s on 16 vCPUs (Intel Xeon)."]}